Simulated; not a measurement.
{"formula": "K2NaPaSe4", "space_group": "P2/m", "property": "electric field gradients and quadrupole couplings", "method": {"name": "r²SCAN+rVV10", "program": "dft", "known_error": "In our tests on 74 crystals, 83 quadrupole couplings of various elements lay typically 10% from the measured ones, and within 25% four times in five, though small ones can be far off."}, "notes": ["The gradients are for atoms at rest. Vzz is the tensor's principal value of largest size. A coupling is the size of eQVzz/h, for the isotope's tabulated quadrupole moment Q (Stone, IAEA, INDC(NDS)-0833, 2021). A site's number counts its element's sites in the structure's order. The gradients are calculated with harder PAW data than usual, which can change the gradients at elements other than Pa by about a tenth.", "Spin–orbit coupling is left out, which can move the gradients at and beside Pa. In our tests it moved some heavy elements' by next to nothing, and Bi's in Bi₂Se₃ by over half.", "The remaining notes are on the crystal's structure and ground state.", "Few compounds of Pa have been made, so a missing competing phase is likelier than usual.", "The gap in r²SCAN+rVV10 is typically 20 to 30% too narrow, by our tests.", "With spin–orbit coupling a gap in r²SCAN+rVV10 is usually too narrow, so it needn't be nearer the real one than the gap without."], "caution": "Some of these results are doubtful; see the notes after them.", "structure": {"cell": {"a": 7.297, "b": 4.289, "c": 7.83, "beta": 107.63}, "sites": [["K", "1a", 0, 0, 0], ["K", "1e", 0.5, 0.5, 0], ["Na", "1f", 0, 0.5, 0.5], ["Pa", "1g", 0.5, 0, 0.5], ["Se", "2m", 0.2654, 0, 0.7072], ["Se", "2n", 0.281, 0.5, 0.2958]], "relaxed_in": "r²SCAN+rVV10", "starting_structure": "a calculated one from the Alexandria database"}, "values": {"sites": {"K1": {"Vzz_1e21_V_per_m2": -1.07, "asymmetry": 0.53, "isotope": "39K", "quadrupole_coupling_size_MHz": 1.57, "highest_NQR_line_MHz": 0.819}, "K2": {"Vzz_1e21_V_per_m2": -1.69, "asymmetry": 0.51, "isotope": "39K", "quadrupole_coupling_size_MHz": 2.46, "highest_NQR_line_MHz": 1.29}, "Na": {"Vzz_1e21_V_per_m2": 0.26, "asymmetry": 0.93, "isotope": "23Na", "quadrupole_coupling_size_MHz": 0.659, "highest_NQR_line_MHz": 0.374}, "Pa": {"Vzz_1e21_V_per_m2": -24.8, "asymmetry": 0.91, "Vzz_axis": "towards a neighbouring Se"}, "Se1": {"Vzz_1e21_V_per_m2": 1.83, "asymmetry": 0.39}, "Se2": {"Vzz_1e21_V_per_m2": -7.05, "asymmetry": 0.06}}}, "ground_state": {"method": "r²SCAN+rVV10", "program": "dft", "energy_above_hull_meV_per_atom": 19, "magnetic_order": "none"}, "notes_on_the_results": {"notes": ["Where the asymmetry is near 1, Vzz's sign and axis say little."]}, "run_times": {"this_property": ["r²SCAN+rVV10 single point with electric field gradients (8 atoms, 168 k-points, 800 eV cutoff): 60 s on 4 vCPUs (Intel Xeon)."]}}